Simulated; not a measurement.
{"formula": "GeSi3", "space_group": "P-4m2", "property": "a dopant's or impurity's charge states, levels and formation energy", "of": {"defect": "V on Si's site", "site": ["Si", "2g", 0, 0.5, 0.2549]}, "series": ["Guests on Si's site in GeSi3 (P-4m2)", "V on Si's site in different crystals"], "results": {"r²SCAN": {"method": {"name": "r²SCAN supercell at one k-point, searched from several starting structures in PBEsol, corrected for its size, and set against HSE06's band edges, with the energies of the states that are stable or nearly so from a larger supercell of 96 atoms at four k-points", "program": "VASP 6.6.1 for the supercells and the alignment of the band edges, and our DFT code for the host's permittivities, gap in HSE06 and competing phases, with our own scripts for the search, the relaxations and the size correction", "known_error": "As it's run here, against 45 measured levels of 3d metals on a site (19 in Si or Ge), this method was 0.21 eV off on average, or 17% of the gap (101% at worst), and mostly too high, where guessing mid-gap is 24% off. Any that it didn't find in the gap (8) count as at its edge. That missed our pass mark, since it often mistook the change from one guest to another. As it's run here, 30 levels of 3d metals were 0.19 eV from measured ones on average, or 22% of their mean depth, and mostly too high. Any that it didn't find in the gap (1) count as at its edge. For impurities of all sorts it missed our pass mark in Ge, since it lacked over a fifth of the levels and it often mistook the change from one guest to another: 29 levels were 24% of the gap off on average, and mostly too high. The tests of the method as it's run here weren't blind: the calculation, and our rules for which values count, were refined after results on those cases had been seen, though nothing was fitted to them. With earlier builds and no larger supercell, a blind test passed our mark on 28 levels of Ti to Cu, nearly all in tetrahedral semiconductors, whose depths were 0.18 eV from measured ones on average (21% of the mean depth), though both in gaps of over 3.5 eV were 0.8 eV too high. Formation energies were checked only for 8 interstitial 3d metals in Si, and were 0.43 eV (16%) from measured ones on average, and mostly too low.", "formation_energies": "They are VASP's, all lowered by 0.03 eV, which is our DFT code's difference from it on single points at a charge of −1, each with its own elements. That is because VASP's PAW files here are lighter."}, "values": {"host_band_gap_in_HSE06_eV": 0.92, "stable_charges": [0, -1], "transition_levels": [{"charges": "0/-1", "above_valence_band_eV": 0.22, "below_conduction_band_eV": 0.7}], "formation_energy_with_fermi_level_at_valence_band_top_eV": {"+1": 4.0, "0": 3.81, "-1": 4.03, "-2": 5.82}, "formation_energy_with_fermi_level_in_mid_gap_eV": 3.57, "growth_for_these_energies": {"favours_the_defect": "most", "chemical_potentials_from_elements_at_0_K_eV": {"V": -1.39, "Si": 0.0}, "in_equilibrium_with": ["the phases into which the crystal would decompose, in its place", "elemental Si", "solid VSi₂ from the Materials Project"]}, "unpaired_electrons": {"0": 1, "-1": 2}, "capture_of_a_carrier": {"check_of_the_relaxation_energy": {"method": "r²SCAN in VASP, on its own structures, corrected for each cell's size", "in_the_first_supercell_at_one_k_point_eV": 0.05, "in_96_atoms_with_four_k_points_eV": 0.04}, "charge_before": 0, "captures": "electron", "zero_phonon_line_eV": 0.7, "relaxation_energy_eV": 0.05, "mean_phonon_energy_meV": null, "huang_rhys_factor": null, "classical_barrier_to_nonradiative_capture_eV": null, "emission_peak_if_radiative_eV": 0.66, "emission_width_at_300_K_eV": 0.11}}, "bader_charges": {"method": "Bader's partition of r²SCAN's density in our DFT code, on VASP's structures and spins, in units of e. They are usually much smaller than formal charges.", "doubt": "For this defect, or for many in silicon, our DFT code warned of the partition, or left some electrons in basins without a nucleus. So all these charges may be far off.", "by_the_cell's_charge": {"0": {"guest": 0.97, "atom_that_it_replaces": 0.17, "nearest_neighbours": [{"element": "Ge", "count": 2, "mean_charge": -0.55, "in_the_perfect_crystal": -0.38}, {"element": "Si", "count": 2, "mean_charge": -0.17, "in_the_perfect_crystal": 0.05}]}, "−1": {"guest": 0.97, "atom_that_it_replaces": 0.17, "nearest_neighbours": [{"element": "Ge", "count": 2, "mean_charge": -0.55, "in_the_perfect_crystal": -0.38}, {"element": "Si", "count": 2, "mean_charge": -0.07, "in_the_perfect_crystal": 0.05}]}}}, "second_code": {"method": "Our DFT code repeated the stable states in r²SCAN as single points on VASP's structures and spins, with its own PAW files and its own energies of the elements. It then searched each for a lower electronic state, with the spin free and the atoms held. The structures, the band edges, any change in a larger supercell and any hydrogen-like estimate are taken from the first calculation, so those aren't checked.", "levels_above_valence_band": {"(0/−1)": {"VASP_eV": 0.22, "dft_eV": 0.21, "difference_as_percent_of_the_gap": -0.9}}, "formation_energy_from_the_elements_in_mid_gap": {"VASP_eV": 2.21, "dft_eV": 2.18, "difference_as_percent": -1.2}, "search_by_charge": {"0": "It found no state more than 0.05 eV lower.", "−1": "It found no state more than 0.05 eV lower."}}}, "HSE06": {"method": {"name": "HSE06 supercell at one k-point, with the atoms relaxed from where r²SCAN left them after a search in PBEsol, and corrected for its size, with r²SCAN's changes of energy in a larger supercell of 96 atoms at four k-points", "program": "Our DFT code, after the semilocal runs in VASP 6.6.1, with our own scripts for the search, the relaxations and the size correction", "known_error": "As it's run here, against 45 measured levels of 3d metals on a site (19 in Si or Ge), this method was 0.18 eV off on average, or 16% of the gap (101% at worst), where guessing mid-gap is 24% off. Any that it didn't find in the gap (7) count as at its edge. That missed our pass mark, since it often mistook the change from one guest to another. As it's run here, 30 levels of 3d metals were 0.18 eV from measured ones on average, or 21% of their mean depth. Any that it didn't find in the gap (5) count as at its edge. For impurities of all sorts it missed our pass mark in Ge, since it lacked over a fifth of the levels and it often mistook the change from one guest to another: 30 levels were 24% of the gap off on average, and mostly too high. The tests of the method as it's run here weren't blind: the calculation, and our rules for which values count, were refined after results on those cases had been seen, though nothing was fitted to them."}, "values": {"host_band_gap_eV": 0.91, "stable_charges": [0, -1], "transition_levels": [{"charges": "0/-1", "above_valence_band_eV": 0.09, "below_conduction_band_eV": 0.83}]}}, "DD-RSH-CAM": {"method": {"name": "DD-RSH-CAM supercell at one k-point, with the atoms relaxed from where r²SCAN left them after a search in PBEsol, and corrected for its size, with r²SCAN's changes of energy in a larger supercell of 96 atoms at four k-points", "program": "Our DFT code, after the semilocal runs in VASP 6.6.1, with our own scripts for the search, the relaxations and the size correction", "known_error": "As it's run here, against 42 measured levels of 3d metals on a site (19 in Si or Ge), this method was 0.23 eV off on average, or 19% of the gap (89% at worst), where guessing mid-gap is 24% off. Any that it didn't find in the gap (7) count as at its edge. That missed our pass mark, since it often mistook the change from one guest to another. It gave no value for 3 more. As it's run here, 27 levels of 3d metals were 0.44 eV from measured ones on average, or 51% of their mean depth. We count that as a miss. Any that it didn't find in the gap (7) count as at its edge. It gave no value for 3 more, which may be the harder ones. For impurities of all sorts it missed our pass mark in Ge, since it lacked over a fifth of the levels and it often mistook the change from one guest to another: 30 levels were 23% of the gap off on average, and mostly too high. The tests of the method as it's run here weren't blind: the calculation, and our rules for which values count, were refined after results on those cases had been seen, though nothing was fitted to them."}, "values": {"host_band_gap_eV": 0.86, "stable_charges": [0, -1], "transition_levels": [{"charges": "0/-1", "above_valence_band_eV": 0.26, "below_conduction_band_eV": 0.6, "doubt": "Its hole may be widely spread, which in so small a cell makes it too deep"}]}}}, "agreement": "The functionals r²SCAN, HSE06 and DD-RSH-CAM agree that this defect can turn negative (an acceptor level), and that it is stable at a charge of 0 and −1. A level counts here however deep it is, and needn't dope the crystal. The one level that can be compared is (0/−1): r²SCAN, HSE06 and DD-RSH-CAM put it 24%, 10% and 30% of the way up their gaps, and differ by 20% of the gap. These results aren't independent: the hybrids start from r²SCAN's structures and spins, or from each other's, and try no other charge, and r²SCAN takes HSE06's band edges. At a charge of 0 their spins differ, with a net moment of 1 μB in r²SCAN, 1 μB in HSE06 and 3 μB in DD-RSH-CAM.", "formation_energy_from_the_elements_in_mid_gap": {"about": "The guest comes from its element at 0 K, and any atom that it replaces returns to its own, so no compound limits their chemical potentials. The Fermi level is in the middle of HSE06's gap, and each method has its own lowest charge there. The elements have r²SCAN's structures and magnetic orders in each method, but for weak moments and moves worth under 0.05 eV, and any change that r²SCAN found in a larger supercell is added in each. Unless it's noted otherwise, the r²SCAN and rev-vdW-DF2 values are VASP's, shifted by our DFT code's difference from it on single points in r²SCAN. The HSE06 value comes from the same code and supercells as its levels, with no dispersion forces. The rev-vdW-DF2 value comes from single points in VASP on r²SCAN's structures and spins, at each charge within 0.5 eV of the lowest in r²SCAN. HSE06's and rev-vdW-DF2's formation energies haven't been checked against measurements. HSE06's value rests on elemental V, and a hybrid is poorly suited to a metal with partly filled d bands.", "r²SCAN": {"program": "VASP, shifted towards our DFT code", "charge": -1, "energy_eV": 2.18}, "HSE06": {"program": "our DFT code", "charge": -1, "energy_eV": 1.81, "by_charge_with_fermi_level_at_valence_band_top_eV": {"0": 2.18, "−1": 2.27}}, "rev-vdW-DF2": {"program": "VASP, shifted towards our DFT code", "charge": -1, "energy_eV": 2.54}, "agreement": {"on_the_sign": "they agree", "spread_eV": 0.73, "spread_as_percent_of_the_mean_size": 34}}, "explaining_quantities": {"about": "These are for the first supercell, and the charges that came out stable, except those whose energy is only an estimate. Each functional relaxes from the last one's structure, and stops once it's predicted to gain under 8 meV more (16 in r²SCAN, after its first step), so distances may be a few hundredths of an Å off its own minimum, or still the last one's. One k-point can split bonds that should be equal, by as much as 6% for a soft centre in a narrow gap, and so a splitting of that size doesn't show a real distortion. A guest's move off its site may be false too. Orbitals are Kohn–Sham ones at the supercell's one k-point, which misses the band edges, and count from that functional's own valence-band top with no correction for the cell's charge, so they aren't transition levels. The nearest atoms needn't all be bonded.", "host_band_edges_on_r²SCAN's_structure_with_the_mean_potentials_aligned": {"r²SCAN": {"valence_band_top_eV": 0.0, "conduction_band_bottom_eV": 0.57}, "HSE06": {"valence_band_top_eV": -0.23, "conduction_band_bottom_eV": 0.69}}, "host_static_permittivity_in_r²SCAN_principal_values": [12.4, 12.4, 12.4], "r²SCAN": {"moments_and_shares": "within VASP's atomic spheres", "nearest_atoms_of_the_replaced_atom_Å": {"Si": [2.36, 2.36], "Ge": [2.39, 2.39]}, "by_charge": {"0": {"nearest_atoms_Å": {"Si": [2.45, 2.45], "Ge": [2.46, 2.46]}, "guest_off_its_site_Å": 0.0, "largest_move_of_a_host_atom_Å": 0.08, "the_cell's_moment_μB": 1, "moment_on_the_guest_μB": 1.25, "highest_filled_orbital": {"eV": -0.29, "percent_on_the_guest": 18}, "lowest_empty_orbital": {"eV": 0.12, "percent_on_the_guest": 87}}, "-1": {"nearest_atoms_Å": {"Si": [2.44, 2.45], "Ge": [2.45, 2.45]}, "guest_off_its_site_Å": 0.01, "largest_move_of_a_host_atom_Å": 0.07, "the_cell's_moment_μB": 2, "moment_on_the_guest_μB": 1.91, "highest_filled_orbital": {"eV": -0.11, "percent_on_the_guest": 21}, "lowest_empty_orbital": {"eV": 1.16, "percent_on_the_guest": 11}}}}, "HSE06": {"moments_and_shares": "Hirshfeld's and Voronoi's, in our DFT code", "nearest_atoms_of_the_replaced_atom_Å": {"Si": [2.36, 2.36], "Ge": [2.39, 2.39]}, "by_charge": {"0": {"nearest_atoms_Å": {"Si": [2.45, 2.46], "Ge": [2.48, 2.48]}, "guest_off_its_site_Å": 0.01, "largest_move_of_a_host_atom_Å": 0.1, "the_cell's_moment_μB": 1, "moment_on_the_guest_μB": 1.61, "highest_filled_orbital": {"eV": -0.29, "percent_on_the_guest": 9}, "lowest_empty_orbital": {"eV": 0.98, "percent_on_the_guest": 58}}, "-1": {"nearest_atoms_Å": {"Si": [2.46, 2.46], "Ge": [2.46, 2.46]}, "guest_off_its_site_Å": 0.02, "largest_move_of_a_host_atom_Å": 0.09, "the_cell's_moment_μB": 2, "moment_on_the_guest_μB": 2.11, "highest_filled_orbital": {"eV": -0.12, "percent_on_the_guest": 12}, "lowest_empty_orbital": {"eV": 1.54, "percent_on_the_guest": 3}}}}, "DD-RSH-CAM": {"moments_and_shares": "Hirshfeld's and Voronoi's, in our DFT code", "nearest_atoms_of_the_replaced_atom_Å": {"Si": [2.36, 2.36], "Ge": [2.39, 2.39]}, "by_charge": {"0": {"nearest_atoms_Å": {"Si": [2.48, 2.48], "Ge": [2.53, 2.53]}, "guest_off_its_site_Å": 0.09, "largest_move_of_a_host_atom_Å": 0.2, "the_cell's_moment_μB": 3, "moment_on_the_guest_μB": 2.49, "highest_filled_orbital": {"eV": -0.33, "percent_on_the_guest": 13}, "lowest_empty_orbital": {"eV": 0.45, "percent_on_the_guest": 12}}, "-1": {"nearest_atoms_Å": {"Si": [2.47, 2.47], "Ge": [2.48, 2.48]}, "guest_off_its_site_Å": 0.02, "largest_move_of_a_host_atom_Å": 0.11, "the_cell's_moment_μB": 2, "moment_on_the_guest_μB": 2.21, "highest_filled_orbital": {"eV": -0.06, "percent_on_the_guest": 11}, "lowest_empty_orbital": {"eV": 1.46, "percent_on_the_guest": 3}}}}}, "structure": {"host": {"relaxed_in": "r²SCAN", "relaxed_by": "our DFT code", "cell": {"a": 3.886, "c": 5.493}, "sites": [["Ge", "1a", 0, 0, 0], ["Si", "1c", 0.5, 0.5, 0.5], ["Si", "2g", 0, 0.5, 0.2549]], "starting_structure": "an ordered model of a disordered alloy, made by putting other elements into a structure from the Materials Project or the Crystallography Open Database and relaxing it with the learned potential PET-OMat"}, "defect_in_r²SCAN": {"supercell_vectors_Å": [[-3.886, -7.771, -5.493], [3.886, -7.771, 5.493], [-7.771, 3.886, 5.493]], "the_16_nearest_atoms_from_the_guest_by_charge_Å": {"0": [["Si", -2.0, 0.0, 1.41], ["Si", 2.01, 0.0, 1.39], ["Ge", 0.01, -1.97, -1.47], ["Ge", 0.01, 1.98, -1.46], ["Si", 0.01, -3.85, 0.02], ["Si", 0.0, 3.86, 0.02], ["Si", -1.95, 1.96, 2.71], ["Si", -1.96, -1.95, 2.72], ["Si", 1.97, -1.95, 2.71], ["Si", 1.97, 1.96, 2.71], ["Si", -3.88, 0.0, -0.02], ["Si", 3.9, 0.01, 0.0], ["Si", -1.95, -1.96, -2.83], ["Si", -1.95, 1.96, -2.83], ["Si", 1.97, -1.95, -2.83], ["Si", 1.97, 1.96, -2.84]], "-1": [["Si", 2.0, 0.01, 1.41], ["Si", -2.0, 0.0, 1.4], ["Ge", -0.01, -1.98, -1.45], ["Ge", 0.0, 1.98, -1.44], ["Si", 0.01, -3.86, 0.01], ["Si", -0.01, 3.87, 0.01], ["Si", 1.97, -1.94, 2.72], ["Si", -1.97, -1.94, 2.73], ["Si", -1.97, 1.95, 2.72], ["Si", 1.97, 1.96, 2.72], ["Si", 3.9, 0.01, 0.04], ["Si", -3.9, 0.0, 0.01], ["Si", 1.94, -1.96, -2.82], ["Si", -1.95, 1.97, -2.82], ["Si", 1.95, 1.97, -2.82], ["Si", -1.95, -1.97, -2.82]]}}}, "notes": {"on all the methods": ["Charges from +1 to −3 were calculated, in a supercell of 48 atoms whose images lie 10.3 Å apart. There, at one mean-value k-point, away from Γ, VASP relaxed 86 defect structures with PBEsol, and then, with r²SCAN, the best at each charge that the defect held. A relaxation stops, often at its first step in the second functional, once it is predicted to gain under 4 meV more in the first or 8 meV in the second (16 after its first step), and that gain is counted. One that runs out of steps may have up to 50 meV left. The size correction (after Kumagai and Oba) uses a static permittivity of 12.4. Of the structures in PBEsol, 20 began from random distortions on the reported site, at charges of +1, 0 and −1. Where PBEsol left other forms near the best there, the lowest few were relaxed in r²SCAN too. Last, four in PBEsol began from the best structure of a nearby charge, which led to a lower state at a charge of +1. That stage, with its finds carried to nearby charges, lowered the first supercell's own state by 0.18 eV at +1. Each of two sites of Si had its own search through the charges. The numbers here are for the site Si2, on which the defect costs least in r²SCAN, to within 0.05 eV, at a charge of 0.", "The levels on the other site are only for information, and are from r²SCAN's energies in the first supercell, counted from HSE06's valence-band top. On Si1 it costs 0.21 eV more in mid-gap, and has (0/−1) at 0.24 eV.", "Only the nearest neighbours are listed, so longer bonds may be left out.", "An element's sites are numbered in the order in which the structure lists them.", "Every value leaves out spin–orbit coupling, which in r²SCAN narrows the host's gap by 0.04 eV (7%).", "The host was relaxed with its symmetry kept. On a coarser k-mesh that both codes took, VASP's gap with the supercell's PAW files differs from our DFT code's in HSE06 by +0.010 eV (+1.1%), and in DD-RSH-CAM by +0.031 eV (+3.5%).", "DD-RSH-CAM's share of exact exchange comes from the electronic permittivity in r²SCAN, and wasn't made self-consistent. Fitted to the screening in the random-phase approximation on r²SCAN's bands, its inverse range is 1.23 Å⁻¹.", "The search can still miss a lower structure. In 91 settled defects of a random sample, twelve further random starting structures at each charge that they held lowered the least energy at some Fermi level by over 0.1 eV in 11, in r²SCAN's first supercell. The median of those falls was 0.4 eV (17% of the gap), and the largest 1.9 eV. Counting unstable charges too, 27 of 424 states fell by over 0.1 eV. This record's values include no such further random structures.", "At a charge of +1, the search's last stage replaced its earlier state, for a gain of under 0.5 eV. That earlier state could still be the lower in a larger supercell or a hybrid.", "To scale any error here, 0.1 eV is 11% of this crystal's gap in HSE06. The tests and other runs of ours that the methods' notes cite mostly used earlier builds of the programs."], "on r²SCAN": ["Aligned by the mean electrostatic potential, HSE06's valence-band top lies 0.23 eV below r²SCAN's, and its conduction-band bottom 0.12 eV above r²SCAN's, whose gap is 0.57 eV with the supercell's settings. Unless it is said below, a deep level stays put while those edges move, so its depth changes by that edge's shift.", "With r²SCAN, VASP also relaxed the states that are stable or nearly so in a larger supercell, of 96 atoms whose images lie 13.5 Å apart, and corrected them likewise. That changed their energies by +0.14 eV at +1, +0.15 eV at 0 and +0.12 eV at −1. In that cell they and the perfect crystal were last relaxed with four k-points in place of one, which by itself changed their energies by up to 0.12 eV. The results include those changes, while the structures and the relaxation that follows a capture are the first cell's. Any other charge takes the change of the nearest one that was repeated. Counting from the valence-band top, the first cell alone gave (0/−1) at 0.25 eV. A still larger cell might move the formation energy by up to as much again, either way.", "No positive state was found to be stable in the gap (though the crossing (+1/0) lies only 0.19 eV inside the valence band).", "At a charge of 0, with one unpaired electron and 81% of the atoms' spin on one V, it has 2 Si at 2.45 Å and 2 Ge at 2.46 Å, where Si had 2 Si at 2.36 Å and 2 Ge at 2.39 Å. At a charge of −1, with two unpaired electrons and 88% of the atoms' spin on one V, it has 2 Si at 2.45 Å and 2 Ge at 2.45 Å, where Si had 2 Si at 2.36 Å and 2 Ge at 2.39 Å.", "These energies put the crystal 8 meV per atom above its competing phases of other formulas, which is within the functional's error, so it is taken as level with them, which narrows the chemical potentials' range or fixes them.", "At a charge of 0 the defect can capture an electron from the conduction-band bottom, which frees 0.70 eV. The atoms then move, by 0.6 amu^½ Å in mass-weighted distance, and give 0.05 eV to phonons, so the emission peaks at 0.66 eV. They relax too little within the cell for the phonons' energy to be told from noise, but by a classical estimate the band is 0.11 eV wide at half its height at 300 K. As it came, that energy is 40 meV, for a Huang–Rhys factor of 1.1, which is only for information. The two states' parabolas cross 2.4 eV up, which is the classical barrier to capture without light. Any error in HSE06's gap passes into these energies. This isn't the light of a transition within V's own d or f shells, which wasn't calculated. With so little relaxation the barrier can't be told from noise either. In our tests of an earlier version of this method in GaN, emission peaks were 0.15 to 0.9 eV too low, or 4 to 26% of its gap.", "Where V has a partly filled d or f shell, its levels are less sure, since r²SCAN misplaces such a shell.", "With the Fermi level at the valence-band top, the formation energy is 8.12 eV at a charge of −3. By these runs that charge is never stable, and in a larger cell the defect may not keep it.", "At a charge of −2, where it isn't stable, the last carriers may be the band's own, which only so small a cell holds near the defect.", "The chemical potentials rest on energies at 0 K in r²SCAN, by our DFT code, of the elements, the host and any competing phases, each relaxed within its symmetry and searched for lower magnetic states in small cells. Those phases were picked from lists of known and predicted crystals by earlier calculations and learned potentials' estimates, so one may have been missed. Unmeasured cells that seem to be only the host with a little of the guest weren't counted."], "on HSE06": ["Our DFT code then relaxed the perfect cell and seven of the defect's structures in HSE06, on the same lattice. The perfect cell's atoms hardly moved. The valence-band top and the gap of 0.91 eV are HSE06's by our DFT code for the crystal's own cell, whose atoms were relaxed likewise, but on a k-mesh and with its symmetry kept. That narrowed the gap by 0.01 eV.", "At each structure's end our DFT code searched for a lower electronic state, with the net spin free. The atoms were held in that search, so it can miss a state that is lower only once they have moved. At a charge of 0 it found a state 0.05 eV lower, with a net moment of 3.0 μB, which isn't counted, since a carrier is in a band or a wide orbital there, which gains too much by exchange with itself in so small a cell. At a charge of −3 it found a state 0.81 eV lower, with a net moment of 2.0 μB, which isn't counted, since a carrier is in a band or a wide orbital there, which gains too much by exchange with itself in so small a cell.", "With r²SCAN, VASP also relaxed the states that are stable or nearly so in a larger supercell, of 96 atoms whose images lie 13.5 Å apart, and corrected them likewise. That changed their energies by +0.14 eV at +1, +0.15 eV at 0 and +0.12 eV at −1. In that cell they and the perfect crystal were last relaxed with four k-points in place of one, which by itself changed their energies by up to 0.12 eV. HSE06 wasn't run in that cell, and its energies at those charges are given the same changes. Any other charge takes the change of the nearest one that was repeated.", "As the Fermi level rises through the gap, the defect's charge goes from 0 to −1. (0/−1) lies 0.09 eV above the valence-band top and 0.83 eV below the conduction-band bottom. No positive state was found to be stable in the gap (though the crossing (+1/0) lies only 0.16 eV inside the valence band).", "Counting from the valence-band top, the study from r²SCAN's energies, in HSE06's gap of 0.92 eV on r²SCAN's structure, has (0/−1) at 0.22 eV.", "At a charge of 0, with one unpaired electron and 72% of the atoms' spin on one V, it has 2 Si at 2.46 Å and 2 Ge at 2.48 Å, where Si had 2 Si at 2.36 Å and 2 Ge at 2.39 Å. At a charge of −1, with two unpaired electrons and 94% of the atoms' spin on one V, it has 2 Ge at 2.46 Å and 2 Si at 2.46 Å, where Si had 2 Si at 2.36 Å and 2 Ge at 2.39 Å.", "The defect's own relaxation in HSE06 gained 0.04 eV at +1, 0.01 eV at 0, 0.01 eV at −1, 0.06 eV at −2 and 0.01 eV at −3.", "Where V has a partly filled d or f shell, its levels are less sure, since its starting structures and spins come from semilocal functionals, and a hybrid too can misplace such a shell.", "These further numbers aren't settled. Another state at a charge of 0 isn't counted, since a carrier has a wide orbital, which in so small a cell gains too much by exchange with itself. If it is counted, then by HSE06's own states, at +1, 0, −1, −2 and −3, (0/−1) lies 0.19 eV above the valence-band top. The energy of so spread a hole depends on the cell. At its one k-point, the perfect crystal's highest filled level lies 0.26 eV below the valence-band top, and the hole gains up to 0.13 eV by exchange with itself."], "on DD-RSH-CAM": ["Our DFT code then relaxed the perfect cell and seven of the defect's structures in DD-RSH-CAM, on the same lattice. The perfect cell's atoms hardly moved. The valence-band top and the gap of 0.86 eV are DD-RSH-CAM's by our DFT code for the crystal's own cell, whose atoms were relaxed likewise, but on a k-mesh and with its symmetry kept. That narrowed the gap by 0.03 eV. DD-RSH-CAM's share of exact exchange falls from 100% at short range to 8% at long range, which is the inverse of the crystal's electronic permittivity, and is half way between at 0.4 Å.", "A carrier is widely spread in the hybrid. In so small a cell such a hole's exchange with itself and the size correction tend to make its level too deep, and it may really be shallow.", "At each structure's end our DFT code searched for a lower electronic state, with the net spin free. The atoms were held in that search, so it can miss a state that is lower only once they have moved. At a charge of +1 the state that counts is that search's, with four unpaired electrons, and lies 0.87 eV below the state with no net spin from which the search began, which is part of its gain on relaxing. At a charge of −3 it found a state 1.34 eV lower, with a net moment of 2.0 μB, which isn't counted, since a carrier is in a band or a wide orbital there, which gains too much by exchange with itself in so small a cell.", "With r²SCAN, VASP also relaxed the states that are stable or nearly so in a larger supercell, of 96 atoms whose images lie 13.5 Å apart, and corrected them likewise. That changed their energies by +0.14 eV at +1, +0.15 eV at 0 and +0.12 eV at −1. In that cell they and the perfect crystal were last relaxed with four k-points in place of one, which by itself changed their energies by up to 0.12 eV. DD-RSH-CAM wasn't run in that cell, and its energies at those charges are given the same changes. Any other charge takes the change of the nearest one that was repeated.", "As the Fermi level rises through the gap, the defect's charge goes from 0 to −1. (0/−1) lies 0.26 eV above the valence-band top and 0.60 eV below the conduction-band bottom. No positive state was found to be stable in the gap (though the crossing (+1/0) lies only 0.20 eV inside the valence band).", "Counting from the valence-band top, the study from r²SCAN's energies, in HSE06's gap of 0.9 eV, has (0/−1) at 0.22 eV. That puts (0/−1) 0.70 eV below HSE06's conduction-band bottom.", "At a charge of 0, with three unpaired electrons and 83% of the atoms' spin on one V, it has 2 Si at 2.48 Å and 2 Ge at 2.53 Å, where Si had 2 Si at 2.36 Å and 2 Ge at 2.39 Å. At a charge of −1, with two unpaired electrons and 91% of the atoms' spin on one V, it has 2 Si at 2.47 Å and 2 Ge at 2.48 Å, where Si had 2 Si at 2.36 Å and 2 Ge at 2.39 Å.", "The defect's own relaxation in DD-RSH-CAM gained 0.88 eV at +1, 0.03 eV at 0, 0.02 eV at −1, 0.13 eV at −2 and 0.05 eV at −3. At a charge of 0 a carrier has a wide orbital, which in so small a cell gains up to 0.16 eV too much by exchange with itself, so it may be bound that much less.", "The following capture's numbers are only for information, and aren't settled, since a carrier has a wide orbital, which so small a cell confines. At a charge of 0 the defect can capture an electron from the conduction-band bottom, which frees 0.60 eV. The atoms then move, by 1.3 amu^½ Å in mass-weighted distance, and give 0.10 eV to phonons, so the emission peaks at 0.50 eV. By the forces that set off that motion, the phonons' mean energy is 36 meV, and so the Huang–Rhys factor is 2.8. That makes the band 0.14 eV wide at half its height in the cold, and 0.18 eV at 300 K. The two states' parabolas cross 0.62 eV up, which is the classical barrier to capture without light. Any error in DD-RSH-CAM's gap passes into these energies.", "Where V has a partly filled d or f shell, its levels are less sure, since its starting structures and spins come from semilocal functionals, and a hybrid too can misplace such a shell."]}, "run_times": ["HSE06 single point, with a search for lower states, in our DFT code (48 atoms): 95 s on 8 vCPUs (AMD EPYC).", "HSE06 relaxation, with a search for lower states, in our DFT code, 8 runs (48 atoms): 81 to 719 s each on 8 vCPUs (AMD EPYC, Intel Xeon).", "HSE06 band edges of the host in our DFT code, 2 runs (4 atoms): 7 to 11 s each on 16 vCPUs (AMD EPYC, Intel Xeon).", "HSE06 relaxation of the host's own cell in our DFT code (4 atoms): 11 s on 8 vCPUs (Intel Xeon).", "DD-RSH-CAM single point, with a search for lower states, in our DFT code, 2 runs (48 atoms): 185 to 224 s each on 8 vCPUs (AMD EPYC, Intel Xeon).", "DD-RSH-CAM relaxation, with a search for lower states, in our DFT code, 8 runs (48 atoms): 62 to 1,578 s each on 8 vCPUs (AMD EPYC, Intel Xeon).", "DD-RSH-CAM band edges of the host in our DFT code, 2 runs (4 atoms): 9 to 14 s each on 16 vCPUs (AMD EPYC, Intel Xeon).", "DD-RSH-CAM relaxation of the host's own cell in our DFT code (4 atoms): 11 s on 8 vCPUs (AMD EPYC).", "HSE06 single point of a reference in our DFT code, 2 runs (1 to 2 atoms): 9 to 14 s each on 8 vCPUs (AMD EPYC).", "r²SCAN single point, with a search for lower states, in our DFT code, 3 runs (48 atoms): 23 to 116 s each on 8 vCPUs (AMD EPYC).", "r²SCAN single point of a reference in our DFT code, 2 runs (1 to 2 atoms): 2 to 3 s each on 8 vCPUs (AMD EPYC)."]}